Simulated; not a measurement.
{"formula": "C20H20MnN6O10", "space_group": "P-1", "property": "Bader charges", "method": {"name": "r²SCAN+rVV10, with Bader's analysis of the density", "program": "our DFT code", "known_error": "In our tests on over 100 crystals, our DFT code's and VASP's mean charges of an element differed by 0.01 e in the median, and by about 0.3 e at most, in perchlorates, where our DFT code's match a calculation with all the electrons."}, "notes": ["Sites are numbered by element in the order of the structure's list, and are given only where an element's atoms differ by 0.05 e or more.", "A Bader charge is not an oxidation state: in a salt it's usually smaller, and in an alloy it also counts how the atoms share the space.", "Our own script averages the atoms' charges, and gives any maximum of the density on a bond between two like atoms of a non-metal or metalloid to those atoms.", "The remaining notes are on the crystal's structure and ground state.", "Without a U, the gap in r²SCAN+rVV10 of a compound with moments on an open d shell can be several times too narrow.", "r²SCAN+rVV10 can choose the wrong magnetic order, or give one to a crystal that really has none."], "caution": "The crystal's structure or ground state is in some doubt; see the notes after the results.", "values": {"mean_charges_e": {"Mn": 1.58, "C": 0.38, "O": -0.97, "N": -0.78, "H": 0.26}, "charges_of_unlike_sites_e": {"C1": 1.09, "C2": 1.72, "C3": -0.01, "C4": 0.38, "C5": 0.4, "C6": -0.02, "C7": 0.02, "C8": 0.0, "C9": 0.2, "C10": -0.01, "O1": -1.27, "O2": -0.49, "O3": -1.29, "O4": -1.29, "O5": -0.5, "N1": -1.34, "N2": -1.34, "N3": 0.36, "H1": 0.51, "H2": 0.09, "H3": 0.13, "H4": 0.14, "H5": 0.64, "H6": 0.13, "H7": 0.13, "H8": 0.12, "H9": 0.63, "H10": 0.09}, "mean_basin_volumes_Å3": {"Mn": 10.1, "C": 9.9, "O": 16.3, "N": 11.9, "H": 4.5}}, "structure": {"cell": {"a": 5.624, "b": 7.702, "c": 12.512, "alpha": 81.35, "beta": 91.63, "gamma": 88.82}, "sites": [["Mn", "1a", 0, 0, 0], ["C", "2i", 0.0593, 0.613, 0.1294], ["C", "2i", 0.1767, 1.004, 0.235], ["C", "2i", 0.2149, 0.8918, 0.4312], ["C", "2i", 0.2892, 0.5076, 0.8832], ["C", "2i", 0.2987, 0.3403, 0.9381], ["C", "2i", 0.3112, 0.8982, 0.3292], ["C", "2i", 0.3323, 0.8051, 0.523], ["C", "2i", 0.3535, 0.2803, 0.5908], ["C", "2i", 0.4506, 0.2772, 0.49], ["C", "2i", 0.4745, 0.1914, 0.6817], ["O", "2i", 0.0021, 0.9078, 0.7442], ["O", "2i", 0.1332, 0.443, 0.4055], ["O", "2i", 0.2492, 0.9974, 0.1403], ["O", "2i", 0.2993, 0.9094, 0.9102], ["O", "2i", 0.3936, 0.3427, 0.3046], ["N", "2i", 0.0616, 0.5345, 0.8413], ["N", "2i", 0.0794, 0.266, 0.9299], ["N", "2i", 0.3168, 0.3608, 0.3934], ["H", "2i", -0.004, 0.648, 0.7972], ["H", "2i", 0.0449, 0.9576, 0.4354], ["H", "2i", 0.2431, 0.6276, 0.1524], ["H", "2i", 0.1863, 0.3497, 0.5968], ["H", "2i", 0.212, 0.9012, 0.8414], ["H", "2i", 0.2603, 0.8024, 0.6026], ["H", "2i", 0.4195, 0.6079, 0.871], ["H", "2i", 0.4467, 0.2692, 0.9822], ["H", "2i", 0.4527, 0.9623, 0.8915], ["H", "2i", 0.4012, 0.1919, 0.7608]], "relaxed_in": "r²SCAN+rVV10", "starting_structure": "a measured one from the Crystallography Open Database"}, "ground_state": {"method": "r²SCAN+rVV10", "program": "our DFT code", "energy_above_hull_meV_per_atom": 298, "magnetic_order": "ferromagnetic", "kind_of_order_is_decided_in_this_method": false}, "notes_on_the_results": {"notes": ["The remaining notes are on the crystal's structure and ground state.", "Its volume ends 7% smaller than in the measured structure from which it began. The calculation leaves out thermal and zero-point expansion.", "The magnetic order is undecided, since the lowest states are too close to rank with confidence."]}, "run_times": {"this_property": ["Our DFT code, r²SCAN+rVV10 single point with Bader charges (57 atoms, 80 k-points, spin-polarised): 2.8 min on 16 vCPUs (Intel Xeon)."]}}